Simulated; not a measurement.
{"formula": "RhPtAgSn", "space_group": "F-43m", "property": "plasma frequency and Fermi velocity", "method": {"name": "r²SCAN", "program": "The DFT code and BoltzTraP2 26.3.1", "known_error": "In our tests on 28 metals, its plasma frequencies missed the measured ones by 13% in the median and were mostly too high, most of all in the magnets Fe and FeSn, at 1.7 and 2.6 times the measured."}, "notes": ["BoltzTraP2 interpolated the bands from 120 irreducible k-points. The sums over the Fermi surface are at 300 K, without spin–orbit coupling. The plasma frequency is Drude's, unscreened. All electrons are taken to have one mean free path λ, which isn't calculated. Correlations that make electrons heavier are left out."], "values": {"plasma_frequency_eV": 5.81, "rms_fermi_velocity_1e5_m_per_s": 5.69, "resistivity_times_mean_free_path_1e-16_ohm_m2": 9.67}, "structure": {"cell": {"a": 6.4}, "sites": [["Rh", "4a", 0, 0, 0], ["Pt", "4b", 0.5, 0.5, 0.5], ["Ag", "4c", 0.25, 0.25, 0.25], ["Sn", "4d", 0.75, 0.75, 0.75]], "relaxed_in": "r²SCAN", "starting_structure": "a calculated one from the Alexandria database"}, "ground_state": {"method": "r²SCAN", "program": "dft", "energy_above_hull_meV_per_atom": 83, "magnetic_order": "none"}, "notes_on_the_results": {"notes": ["On their own k-mesh, these sums have 0.65 states per eV and atom at the Fermi level."]}, "run_times": {"this_property": ["r²SCAN single point with band energies, 3 runs (4 atoms, 9×9×9 k-mesh): from 8 s (bands at 47 k-points) to 23 s (bands at 320 k-points) on 4 vCPUs (Intel Xeon), summing to 47 s.", "BoltzTraP2, band interpolation and Boltzmann transport, 2 runs (4 atoms, 3 bands): 5 s (47 irreducible k-points) and 6 s (120 irreducible k-points) on 4 vCPUs (AMD EPYC).", "Together these used 3.9 vCPU-minutes."]}}